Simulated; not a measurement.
{"formula": "Ba3MgSb2O9", "space_group": "P-3m1", "property": "spin–orbit splittings at the band edges", "method": {"name": "r²SCAN with spin–orbit coupling", "program": "dft", "known_error": "In our tests on 11 semiconductors with no atom heavier than tellurium, r²SCAN's split-off energies were typically 5% under the measured ones (in Carrier and Wei, arXiv:cond-mat/0403409), while its gaps are usually too narrow, and its spin splittings have had only one test against measurement (Sakano et al., arXiv:1205.3005)."}, "notes": ["The bands, and so the gap, were made self-consistent with spin–orbit coupling, with no atom moved.", "The crystal has an inversion, which with time reversal keeps every level twofold, so no band's spins are split.", "The remaining notes are on the crystal's structure and ground state.", "The gap in r²SCAN is typically 20 to 30% too narrow, by our tests."], "structure": {"cell": {"a": 5.775, "c": 7.094}, "sites": [["Ba", "1a", 0, 0, 0], ["Ba", "2d", "1/3", "2/3", 0.3423], ["Mg", "1b", 0, 0, 0.5], ["Sb", "2d", "1/3", "2/3", 0.8265], ["O", "3e", 0.5, 0, 0], ["O", "6i", 0.1706, 0.8294, 0.6763]], "relaxed_in": "r²SCAN", "starting_structure": "a calculated one from the Open Quantum Materials Database"}, "values": {"r²SCAN_gap_without_the_coupling_eV": 1.5, "r²SCAN_gap_with_the_coupling_eV": 1.5, "valence_top_at": "A", "conduction_bottom_at": "Γ", "valence_spin_splitting_meV": 0, "valence_spin_splitting_coefficient_α_eV_Å": 0, "conduction_spin_splitting_meV": 0, "conduction_spin_splitting_coefficient_α_eV_Å": 0}, "ground_state": {"method": "r²SCAN", "program": "dft", "energy_above_hull_meV_per_atom": 7, "magnetic_order": "none"}, "notes_on_the_results": {"notes": ["Without the coupling, neither edge is a threefold level that lies clear of the other bands, so no split-off energy is given.", "The remaining notes are on the crystal's structure and ground state.", "The crystal lies 7 meV per atom above another structure of this formula, a measured one (COD 4000604) in space group P6_3/mmc."]}, "run_times": {"this_property": ["r²SCAN+SOC single point with band energies (15 atoms, 4×4×4 k-mesh, with a search for the band edges over many further k-points): 11 s on 16 vCPUs (AMD EPYC)."]}}